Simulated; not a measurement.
{"formula": "BaTa6O16", "space_group": "Amm2", "property": "point defect", "of": {"defect": "O vacancy", "site": ["O", "2a", 0, 0, 0.1856]}, "method": {"name": "HSE06 supercell at one k-point, with the atoms held where r²SCAN left them after a search in PBEsol, and corrected for its size", "program": "VASP 6.6.1, with our DFT code for the band gap and the permittivities, and pydefect 0.10.1 for the correction", "known_error": "Seven anion vacancies' levels were 0.5 eV from measured ones on average."}, "notes": ["In such a compound of Ta, HSE06's gap may be too wide as well as too narrow, and the levels' depths err with it.", "The remaining notes are on the crystal's structure and ground state.", "The gap in r²SCAN is typically 20 to 30% too narrow, by our tests."], "caution": "Some of these results are doubtful; see the notes after them.", "values": {"host_band_gap_eV": 3.7, "stable_charges": null, "transition_levels": [{"charges": "+2/+1", "above_valence_band_eV": null, "below_conduction_band_eV": null}, {"charges": "+1/0", "above_valence_band_eV": null, "below_conduction_band_eV": null}]}, "structure": {"cell": {"a": 3.882, "b": 10.283, "c": 15.124}, "sites": [["Ba", "2a", 0, 0, -0.0001], ["Ta", "2b", 0.5, 0, 0.1943], ["Ta", "2b", 0.5, 0, 0.4074], ["Ta", "4e", 0.5, 0.1852, 0.5848], ["Ta", "4e", 0.5, 0.1858, 0.8334], ["O", "2a", 0, 0, 0.1856], ["O", "2a", 0, 0, 0.4032], ["O", "2b", 0.5, 0, 0.5427], ["O", "2b", 0.5, 0, 0.8777], ["O", "4d", 0, 0.1763, 0.8515], ["O", "4d", 0, 0.1908, 0.5812], ["O", "4e", 0.5, 0.1225, 0.2944], ["O", "4e", 0.5, 0.1269, 0.0951], ["O", "4e", 0.5, 0.1504, 0.7112], ["O", "4e", 0.5, 0.1983, 0.4473]], "relaxed_in": "r²SCAN", "starting_structure": "a calculated one from the Materials Project"}, "ground_state": {"method": "r²SCAN", "program": "our DFT code", "energy_above_hull_meV_per_atom": 7, "magnetic_order": "none"}, "notes_on_the_results": {"notes": ["By its imaginary polar vibration the perfect crystal would distort at 0 K, and these numbers are for the undistorted form.", "Charges from +2 to 0 were calculated, in a supercell of 69 atoms whose images lie 9.9 Å apart. There, at one mean-value k-point, away from Γ, VASP relaxed eight defect structures with PBEsol, and then, with r²SCAN, the best at each charge that the defect held. A relaxation stops, often at its first step in the second functional, once it is predicted to gain under 4 meV more in the first or 8 meV in the second, and that gain is counted. One that runs out of steps may have up to 50 meV left. The size correction (after Kumagai and Oba) uses a static permittivity taken as 49 to over 200 by axis. In our DFT code's perturbation theory with r²SCAN a polar vibration is imaginary, at 55i cm⁻¹, so the crystal has no static permittivity of its own, and that vibration is taken as real and very soft. Of three sites it is on the one that is lowest at a charge of +2, by 0.64 and 0.67 eV in PBEsol. Its other charges were started only there, and on another site its levels may differ. Of the ten sites that O has, only three were calculated.", "VASP then ran HSE06 on two of the defect's structures and on the perfect cell, with the atoms held. Those are the states that were stable in r²SCAN or might become so, and the hybrid hasn't tested any other charge. The valence-band top is the perfect cell's highest level, moved by r²SCAN's step from its k-point to the true top, and the gap of 3.7 eV is HSE06's by our DFT code. These values leave out spin–orbit coupling, which narrows the ground state's gap by 0.02 eV.", "As the Fermi level rises through the gap, the defect's charge seems to go from +2 to +1, then 0. (+2/+1) isn't settled: at a charge of +1, the study in r²SCAN, with self-interaction taken out, traps its electron, and the hybrid binds it less than that study does, and by under 0.6 eV if at all, on a structure from that study. (+1/0) isn't settled: at a charge of +1, the study in r²SCAN, with self-interaction taken out, traps its electron, and the hybrid binds it less than that study does, and by under 0.6 eV if at all, on a structure from that study. It isn't known whether the defect can turn negative.", "Counting from the valence-band top, the study from r²SCAN's energies, in the same gap, has (+2/+1) at 3.37 eV; (+1/0) not settled. That study's energy at a charge of +1 isn't plain r²SCAN's, whose self-interaction tends to spread a carrier. The trapped electron's energy is taken from its orbital, as calculated in the same structure without that carrier. Not all of that study's levels are settled.", "At a charge of +2, its 2 nearest Ta (at first 1.95 Å away) move about 0.15 Å outwards.", "With self-interaction taken out, the study in r²SCAN traps an electron 0.32 eV from the conduction-band bottom, at a charge of +1. Methods can differ by half an eV or more on such a carrier, even on one structure.", "These further numbers aren't settled. A state at a charge of +1 isn't counted, since a carrier is bound less than in r²SCAN with its self-interaction taken out. If it is counted, then by HSE06's own states, at +2 and +1, (+2/+1) lies 0.13 eV below the conduction-band bottom."]}, "run_times": {"this_property": ["Our DFT code, r²SCAN single point (23 atoms, 40 k-points): 15 s on 4 vCPUs (AMD EPYC).", "Our DFT code, HSE06 single point with band energies (23 atoms, 54 k-points, bands at 3 k-points): 2.7 min on 16 vCPUs (AMD EPYC).", "Our DFT code, r²SCAN single point with band energies (23 atoms, 64 k-points, bands at 4 k-points): 16 s on 4 vCPUs (AMD EPYC).", "Our DFT code, r²SCAN DFPT Γ-point phonons, permittivity and Born charges with their ground state (23 atoms, 40 k-points, further k-points of its own for the field's response): 78 s on 16 vCPUs (AMD EPYC).", "pydefect, finite-size charge corrections, 11 runs: 2 to 9 s each on 4 vCPUs, summing to 35 s.", "Its runs, timed or not, include those on the perfect crystal, and the semilocal search for the defect's structures."]}}